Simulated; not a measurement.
{"formula": "RbTlCdF4", "space_group": "I4mm", "property": "band gap", "method": {"name": "HSE06, without phonons or spin–orbit coupling, but for the values that name the coupling", "program": "dft"}, "notes": ["HSE06's band edges were sought on its k-mesh, at points where the ground state's bands lie at or near their edges, and where its own levels pointed to a narrower gap. So a place that symmetry doesn't fix is usually taken from those bands, and is only rough.", "The change that spin–orbit coupling makes to the gap is from HSE06 made self-consistent with it.", "In our tests on five halides of Tl or Pb, HSE06's gap with the coupling was 0.4 to 1.0 eV narrower than the measured one.", "Coordinates of k are in the reciprocal axes of the conventional cell."], "structure": {"cell": {"a": 4.401, "c": 13.79}, "sites": [["Rb", "2a", 0, 0, 0], ["Tl", "2a", 0, 0, 0.294], ["Cd", "2a", 0, 0, 0.645], ["F", "2a", 0, 0, 0.4823], ["F", "2a", 0, 0, 0.8048], ["F", "4b", 0, 0.5, 0.1418]], "relaxed_in": "r²SCAN", "starting_structure": "a calculated one from the Alexandria database"}, "values": {"band_gap_eV": 5.26, "gap_type": "indirect", "valence_top_at": "near k = (0.5, 0, 0.09)", "conduction_bottom_at": "zone-boundary point k = (0, 0, 1)", "least_direct_gap_eV": 5.39, "least_direct_gap_at": "zone-boundary point k = (0.5, 0, 0.5)", "band_gap_with_spin_orbit_eV": 5.16, "gap_type_with_spin_orbit": "direct, or nearly so", "least_direct_gap_with_spin_orbit_eV": 5.16}, "ground_state": {"method": "r²SCAN", "program": "dft", "energy_above_hull_meV_per_atom": 29, "band_gap_eV": 4.38, "band_gap_with_spin_orbit_eV": 4.28, "magnetic_order": "none"}, "notes_on_the_results": {"on_the_method": {"known_error": "In our tests on ten ionic halides to which it gave 4 to 6 eV, HSE06 was 1.1 to 2.6 eV narrower than the measured band gap."}}, "run_times": {"this_property": ["HSE06 single point with band energies, 2 runs (7 atoms): 14 s (32 k-points, bands at 2 k-points) and 20 s (75 k-points, bands at 5 k-points) on 16 vCPUs (Intel Xeon).", "HSE06+SOC single point with band energies (7 atoms, 32 k-points, bands at 2 k-points): 59 s on 16 vCPUs (AMD EPYC).", "Together these used 25 vCPU-minutes."]}}